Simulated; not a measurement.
{"formula": "AuIn5S8", "space_group": "F-43m", "property": "refractive index and optical absorption", "method": {"name": "r²SCAN by independent particles, moved to HSE06's gap, without excitons, local fields, phonons or spin–orbit coupling", "program": "dft", "known_error": "In our tests on 54 crystals with direct gaps over 1.2 eV, it missed the refractive index measured below the gap by 3% on average, while Abbe numbers were about a quarter too high, and absorption near the edge was often only half the measured."}, "notes": ["The remaining notes are on the crystal's structure and ground state.", "The ground state's two gaps alone don't show whether spin–orbit coupling has inverted the bands."], "caution": "Some of these results are doubtful; see the notes after them.", "values": {"refractive_index_at_long_wavelengths": 2.76, "electronic_permittivity": 7.61, "refractive_index_at_589_nm": 3.11, "abbe_number": null, "onset_of_direct_absorption_at_1_per_μm_eV": 0.76, "onset_above_band_gap_eV": 0.15, "onset_of_direct_absorption_at_10_per_μm_eV": 2.47, "direct_absorption_at_589_nm_per_μm": 4.6, "efficiency_of_an_ideal_solar_cell_0.5_μm_thick_by_direct_absorption_percent": 13.4}, "structure": {"cell": {"a": 10.857}, "sites": [["Au", "4a", 0, 0, 0], ["In", "4c", 0.25, 0.25, 0.25], ["In", "16e", 0.6305, 0.6305, 0.6305], ["S", "16e", 0.3838, 0.3838, 0.3838], ["S", "16e", 0.8684, 0.8684, 0.8684]], "relaxed_in": "r²SCAN", "starting_structure": "a calculated one from the Alexandria database"}, "ground_state": {"method": "r²SCAN", "program": "dft", "energy_above_hull_meV_per_atom": 22, "magnetic_order": "none"}, "notes_on_the_results": {"notes": ["Every transition is moved up by 0.43 eV, which makes the least direct gap 0.71 eV, as in HSE06. The band gap in HSE06 is 0.61 eV, and without phonons nothing is absorbed between the two.", "The transition across r²SCAN's least direct gap, at Γ, is allowed: its Kane energy 2|p|²/m is 1.17 eV, as a mean over polarisations. That is summed over the 3 transitions within about 0.03 eV of the lowest.", "Up to 8 eV, the mean ε₂, smoothed, has peaks of 0.68 at 0.9 eV, 4.7 at 3.4 eV and 9.7 at 6.9 eV.", "Light of 589 nm lies above the direct gap, so the index there is the real part of a complex one, which we haven't tested and which can change fast with the wavelength. The index rises by 0.1523 from 656 to 486 nm, for an Abbe number of 13.8, which doesn't count, since the crystal absorbs at or near those wavelengths.", "Sunlight (AM1.5G) offers 61.8 mA/cm² above the band gap of 0.61 eV, of which a film 500 nm thick on a mirror, with no reflection at its front, absorbs 43.9 by direct transitions. With only the radiative loss of a perfect absorber with that gap, a film's efficiency would be 13.4%. That is as uncertain as the absorption near the edge.", "The shift exceeds the gap that it corrects, so the strength of the absorption near the edge is uncertain.", "Spin–orbit coupling, which is left out, narrows the band gap by 0.06 eV, but hardly changes the least direct one.", "The onsets share the error of HSE06's gap. In our tests on 27 semiconductors to which it gave under 1 eV, HSE06 missed the measured gap by 0.2 eV on average.", "The remaining notes are on the crystal's structure and ground state.", "In r²SCAN, a gap as narrow as this crystal's is often half the real one, or less."]}, "run_times": {"this_property": ["HSE06 single point with band energies, 2 runs (14 atoms, 4×4×4 k-mesh): 52 s (bands at 2 k-points) and 54 s (bands at 1 k-point) on 16 vCPUs (AMD EPYC).", "r²SCAN single point with independent-particle optics, 2 runs (14 atoms, 5×5×5 k-mesh): 13 s (1 k-point for the optics, 18 empty bands) and 2.4 min (60 empty bands) on 4 vCPUs (AMD EPYC).", "Together these used 39 vCPU-minutes."]}}